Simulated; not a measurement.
{"formula": "Ni2TiAl", "space_group": "Fm-3m", "property": "surface energy and work function", "of": {"face": "(1 1 1)", "terminations": ["Ni, with Al at 0.84 Å beneath it as cut", "Ti, with Ni at 0.84 Å beneath it as cut"]}, "method": {"name": "r²SCAN on a slab", "program": "dft", "known_error": "In our r²SCAN tests, work functions were 0.2 eV too low on average and up to 0.7 (37 faces of 16 crystals), and five elements' mean surface energies within 21% of measurement; compounds' are untested."}, "notes": ["The slab has no spin, so any moment that Ni would take up at the face is left out.", "The surface stress is rough: in our test on one face of a metal, it went from 0.8 to 1.9 N/m with the mesh and the thickness.", "The cut breaks 27.0 Ni–Ti (2.53 Å), 20.3 Ni–Ni (2.92 Å), 20.3 Ti–Al (2.92 Å) and 13.5 Ni–Al (2.53 Å) bonds per nm², for the two new faces together.", "The slab's two sides differ, so its energy and stress are their means, and any pair of numbers is in the order of the terminations.", "The slab is bare and stoichiometric. A learned potential (PET-OMat) chose its cut and starting positions, from which r²SCAN relaxed it, with its middle held. A reconstruction may have been missed, and no other thickness was tried."], "structure": {"cell": {"a": 5.847}, "sites": [["Ni", "8c", 0.25, 0.25, 0.25], ["Ti", "4a", 0, 0, 0], ["Al", "4b", 0.5, 0.5, 0.5]], "relaxed_in": "r²SCAN", "starting_structure": "a calculated one from the Materials Project", "slab": {"atoms": 20, "thickness_A": 16.9, "surface_cell": {"a": 4.13, "b": 4.13, "gamma": 120.0}}}, "values": {"mean_surface_energy_J_per_m2": 2.32, "work_function_eV": [4.03, 2.82], "mean_tensile_surface_stress_averaged_over_directions_N_per_m": 2.3, "outer_atoms_move_out_from_slab_middle_A": [{"Ni": -0.33}, {"Ti": -0.08}]}, "ground_state": {"method": "r²SCAN", "program": "dft", "energy_above_hull_meV_per_atom": 0, "magnetic_order": "none"}, "notes_on_the_results": {"notes": ["Another cut of this face gives 2.37 J/m², as the mean of its two sides."]}, "run_times": {"this_property": ["The learned potential PET-OMat, first guess at the structure, which DFT may not use (4 atoms): 7 s on 4 vCPUs (Intel Xeon).", "The learned potential PET-OMat, screening and relaxations of candidate slabs, 3 runs (at most 112 atoms): from 28 s (1 face) to 50 s (7 faces) on 16 vCPUs, summing to 1.8 min.", "r²SCAN relaxation in a fixed cell (28 atoms, 63 k-points, cell with vacuum, 5 steps): 56 s on 4 vCPUs (AMD EPYC 9R45).", "r²SCAN relaxation in a fixed cell, 3 runs (cell with vacuum): from 15 s (20 atoms, 81 k-points, 4 steps) to 1.7 min (40 atoms, 54 k-points, 5 steps) on 16 vCPUs (AMD EPYC), summing to 2.3 min.", "r²SCAN single point, 4 runs: from 25 s (4 atoms, 3,920 k-points) to 3.1 min (28 atoms, 140 k-points, cell with vacuum) on 4 vCPUs, summing to 4.7 min.", "r²SCAN single point, 4 runs: from 17 s (20 atoms, 196 k-points, cell with vacuum) to 2.3 min (40 atoms, 112 k-points, cell with vacuum) on 16 vCPUs (AMD EPYC), summing to 3.5 min.", "Together these used 2.4 vCPU-hours.", "These runs were for 4 cuts of its faces together."]}}